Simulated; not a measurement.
{"formula": "UTiCl6", "space_group": "C2/m", "property": "band gap", "method": {"name": "HSE06, without phonons or spin–orbit coupling", "program": "dft", "known_error": "We have no test on such magnets, and in our tests on four magnetic dioxides of actinides HSE06 missed the measured gap by 0.3 eV on average."}, "notes": ["Whether the gap is direct is judged in the zone of the magnetic cell, which is 4 times as large as the crystal's primitive cell and folds its bands.", "HSE06 can hold up moments and open a false gap in a compound that is really a metal, as many with one d electron or a mixed valence are.", "Spin–orbit coupling, which is left out, splits a partly filled f shell, and may change this gap markedly.", "The remaining notes are on the crystal's structure and ground state.", "A partly filled 5f shell has several states in r²SCAN, and a calculation can end in one that is up to 0.1 eV per atom above the lowest, with another gap and another ranking of the magnetic orders. In our tests against measurement, r²SCAN bound uranium's fluorides and chlorides too strongly, by 0.06 to 0.24 eV per atom, and most at its highest valences.", "The ground state's moments on uranium are the spins alone, without the orbital moments that spin–orbit coupling brings. The real moments on uranium, and their order, may be quite different, or they may vanish.", "r²SCAN puts the filled 5f levels of uranium too high and the empty ones too low, so the real gap may be much wider than r²SCAN's, as it was by 1.5 to 2 eV in our tests of three dioxides.", "r²SCAN+U+rVV10 can choose the wrong magnetic order, or give one to a crystal that really has none."], "caution": "The crystal's structure or ground state is in some doubt; see the notes after the results.", "values": {"band_gap_eV": 0.96, "gap_type": "direct", "least_direct_gap_eV": 0.96, "band_gap_with_spin_orbit_eV": null, "sizes_of_the_largest_moments_within_atomic_spheres_μB": {"U": 2.06, "Ti": 1.36}}, "structure": {"cell": {"a": 6.427, "b": 10.948, "c": 6.347, "beta": 108.01}, "sites": [["U", "2a", 0, 0, 0], ["Ti", "2d", 0, 0.5, 0.5], ["Cl", "4i", 0.2527, 0, 0.7372], ["Cl", "8j", 0.2303, 0.3383, 0.741]], "relaxed_in": "r²SCAN+U+rVV10 (U = 1.4 eV on Ti)", "starting_structure": "a calculated one from the Alexandria database"}, "ground_state": {"method": "r²SCAN+U+rVV10", "program": "dft", "energy_above_hull_meV_per_atom": 77, "band_gap_eV": 0.39, "band_gap_with_spin_orbit_eV": 0.44, "magnetic_order": "antiferromagnetic"}, "notes_on_the_results": {"notes": ["HSE06 with spin–orbit coupling isn't set up here for magnets. The change that the coupling makes in r²SCAN+U+rVV10 would leave a gap of 1.01 eV, but what it does to this partly filled shell there needn't hold in HSE06.", "The remaining notes are on the crystal's structure and ground state.", "The ground state's band edges weren't searched for again with spin–orbit coupling, so its gap with that may be too wide."]}, "run_times": {"this_property": ["HSE06 single point with band energies, 2 runs (32 atoms, 8 k-points, bands at 4 k-points, spin-polarised): 59 min to 1.8 h each on 32 vCPUs.", "PBEsol+U single point, 2 runs (32 atoms, 4 k-points, spin-polarised): 58 to 59 s each on 4 vCPUs (Intel Xeon).", "PBEsol+U search for the lowest filling of the orbitals (32 atoms, 4 k-points, spin-polarised, light settings): 18 min on 4 vCPUs (Intel Xeon).", "Together these used 91 vCPU-hours."]}}